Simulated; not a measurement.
{"formula": "Fr2LiTaSe4", "space_group": "Fddd", "property": "electric field gradients and quadrupole couplings", "method": {"name": "r²SCAN+rVV10", "program": "dft", "known_error": "In our tests on 74 crystals, 83 quadrupole couplings of various elements lay typically 10% from the measured ones, and within 25% four times in five, though small ones can be far off."}, "notes": ["The gradients are for atoms at rest. Vzz is the tensor's principal value of largest size. A coupling is the size of eQVzz/h, for the isotope's tabulated quadrupole moment Q (Stone, IAEA, INDC(NDS)-0833, 2021).", "Spin–orbit coupling is left out, which can move the gradients at and beside Ta. In our tests it moved some heavy elements' by next to nothing, and Bi's in Bi₂Se₃ by over half.", "We haven't compared a gradient at Fr with measurement, so the known error doesn't cover it.", "The remaining notes are on the crystal's structure and ground state.", "Nearly all the compounds of Fr from which the hull is built are copies of like elements' compounds, so a missing competing phase is likelier than usual.", "The gap in r²SCAN+rVV10 is typically 20 to 30% too narrow, by our tests."], "caution": "Some of these results are doubtful; see the notes after them.", "values": {"sites": {"Fr": {"Vzz_1e21_V_per_m2": 14.9, "asymmetry": 0.88}, "Li": {"Vzz_1e21_V_per_m2": -0.048, "asymmetry": 0.35, "Vzz_axis": "along a", "isotope": "7Li", "quadrupole_coupling_size_MHz": 0.046, "highest_NQR_line_MHz": 0.023}, "Ta": {"Vzz_1e21_V_per_m2": -6.16, "asymmetry": 0.51, "isotope": "181Ta", "quadrupole_coupling_size_MHz": 472, "highest_NQR_line_MHz": 98.4}, "Se": {"Vzz_1e21_V_per_m2": 1.23, "asymmetry": 0.87}}}, "structure": {"origin_choice": 2, "cell": {"a": 6.152, "b": 14.373, "c": 25.648}, "sites": [["Fr", "16g", 0.125, 0.125, 0.3007], ["Li", "8a", 0.125, 0.125, 0.125], ["Ta", "8b", 0.125, 0.125, 0.625], ["Se", "32h", 0.1066, 0.2789, 0.8225]], "relaxed_in": "r²SCAN+rVV10", "starting_structure": "a guess, made by putting other elements into another crystal's structure, with its cell estimated from like compounds, by learned potentials and a fit to DFT's volumes"}, "ground_state": {"method": "r²SCAN+rVV10", "program": "dft", "energy_above_hull_meV_per_atom": 0, "magnetic_order": "none"}, "notes_on_the_results": {"notes": ["Where the asymmetry is near 1, Vzz's sign and axis say little."]}, "run_times": {"this_property": ["r²SCAN+rVV10 single point with electric field gradients (16 atoms, 80 k-points): 36 s on 16 vCPUs (Intel Xeon)."]}}